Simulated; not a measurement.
{"formula": "Fr2CaAt4", "space_group": "I4/mmm", "property": "electric field gradients and quadrupole couplings", "method": {"name": "r²SCAN+rVV10", "program": "dft", "known_error": "In our tests on 74 crystals, 83 quadrupole couplings of various elements lay typically 10% from the measured ones, and within 25% four times in five, though small ones can be far off."}, "notes": ["The gradients are for atoms at rest. Vzz is the tensor's principal value of largest size. A coupling is the size of eQVzz/h, for the isotope's tabulated quadrupole moment Q (Stone, IAEA, INDC(NDS)-0833, 2021). A site's number counts its element's sites in the structure's order.", "Spin–orbit coupling is left out, which can move the gradients at and beside At. In our tests it moved some heavy elements' by next to nothing, and Bi's in Bi₂Se₃ by over half.", "We haven't compared a gradient at Fr, At1 and At2 with measurement, so the known error doesn't cover it.", "The remaining notes are on the crystal's structure and ground state.", "Nearly all the compounds of At and Fr from which the hull is built are copies of like elements' compounds, so a missing competing phase is likelier than usual.", "Spin–orbit coupling, left out unless a result names it, is strong in At. In our r²SCAN tests it raised four astatides' formation energies by 0.2 eV per At atom, lowered KAtF₄'s by as much, and narrowed the astatides' gaps by up to 0.9 eV.", "The gap in r²SCAN+rVV10 is typically 20 to 30% too narrow, by our tests.", "With spin–orbit coupling a gap in r²SCAN+rVV10 is usually too narrow, so it needn't be nearer the real one than the gap without."], "structure": {"cell": {"a": 6.226, "c": 19.771}, "sites": [["Fr", "4e", 0, 0, 0.3604], ["Ca", "2a", 0, 0, 0], ["At", "4c", 0, 0.5, 0], ["At", "4e", 0, 0, 0.1624]], "relaxed_in": "r²SCAN+rVV10", "starting_structure": "a guess, made by putting other elements into another crystal's structure, with its cell estimated from like compounds, by learned potentials and a fit to DFT's volumes"}, "values": {"sites": {"Fr": {"Vzz_1e21_V_per_m2": -3.17, "asymmetry": 0.0}, "Ca": {"Vzz_1e21_V_per_m2": -0.43, "asymmetry": 0.0, "Vzz_axis": "along c (towards a neighbouring At)", "isotope": "43Ca", "quadrupole_coupling_size_MHz": 0.421, "highest_NQR_line_MHz": 0.09}, "At1": {"Vzz_1e21_V_per_m2": 25.4, "asymmetry": 0.38}, "At2": {"Vzz_1e21_V_per_m2": 15.3, "asymmetry": 0.0}}}, "ground_state": {"method": "r²SCAN+rVV10", "program": "dft", "energy_above_hull_meV_per_atom": 33, "magnetic_order": "none"}, "run_times": {"this_property": ["r²SCAN+rVV10 single point with electric field gradients (7 atoms, 100 k-points): 30 s on 4 vCPUs (Intel Xeon)."]}}